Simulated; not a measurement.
{"formula": "Cs3Ca2CdF9", "space_group": "P-3m1", "property": "relaxed structure and formation energy", "method": {"name": "r²SCAN", "program": "dft", "known_error": "On oxides and halides in our tests, it missed measured formation enthalpies by 0.07 eV per atom and volumes by 1% on average. Its competing phases and elements may have used any of our builds. Put on one zero, their energies agreed within 0.13 meV per atom in nine of ten, but about one magnetic run in fifty ended in another state."}, "notes": ["A learned potential took the relaxation's first steps, and DFT finished it. No distortion of lower symmetry was looked for, except any that an order of spins or orbitals brings, so the crystal may be unstable against one.", "The hull is built from a list of measured and predicted phases of these elements, in the same method. Most of those were relaxed by a learned potential and then loosely by DFT, which in a few left the potential's cell as it was.", "A label such as Cs1 counts that element's sites, in the structure's order.", "The formation energy is relative to bcc Cs, fcc Ca, hcp Cd and F₂ molecules.", "Our list of phases has no other structure of this formula, so none was compared.", "The gap of a halide in r²SCAN is typically 25 to 35% too narrow, by our tests."], "structure": {"cell": {"a": 6.367, "c": 7.8}, "sites": [["Cs", "1a", 0, 0, 0], ["Cs", "2d", "1/3", "2/3", 0.3362], ["Ca", "2d", "1/3", "2/3", 0.8336], ["Cd", "1b", 0, 0, 0.5], ["F", "3e", 0.5, 0, 0], ["F", "6i", 0.1661, 0.8339, 0.6661]], "relaxed_in": "r²SCAN", "before_relaxation": {"source": "a calculated one from the Alexandria database", "space_group": "P-3m1", "cell": {"a": 6.454, "c": 7.908}, "sites": [["Cs", "1a", 0, 0, 0], ["Cs", "2d", "1/3", "2/3", 0.3357], ["Ca", "2d", "1/3", "2/3", 0.8352], ["Cd", "1b", 0, 0, 0.5], ["F", "3e", 0.5, 0, 0], ["F", "6i", 0.1662, 0.8338, 0.666]]}}, "values": {"formation_energy_eV_per_atom": -3.404, "energy_above_hull_meV_per_atom": 0, "cohesive_energy_eV_per_atom": 4.42, "band_gap_eV": 6.51, "gap_is_direct": false, "least_direct_gap_eV": 6.61, "density_g_per_cm3": 4.62, "volume_Å3_per_atom": 18.26, "magnetic_order": "none", "dimensions_of_bonding": 3, "is_polar": false, "nearest_neighbours_Å": {"Cd–F": 2.24, "Ca–F": 2.25, "Cs–F": 3.17}, "neighbours": {"Cs1": "12 F at 3.18 Å [CsF₁₂ cuboctahedron]", "Cs2": "12 F (3 at 3.17, 6 at 3.18 and 3 at 3.20 Å) [CsF₁₂ cuboctahedron]", "Ca": "6 F (3 at 2.25 and 3 at 2.26 Å) [CaF₆ octahedron]", "Cd": "6 F at 2.24 Å [CdF₆ octahedron]", "F1": "2 Ca at 2.25 Å (180° apart) and 4 Cs (2 at 3.18 and 2 at 3.20 Å)", "F2": "1 Cd at 2.24 Å, 1 Ca at 2.26 Å and 4 Cs (1 at 3.17 and 3 at 3.18 Å)"}, "shortest_distances_of_other_pairs_Å": {"Cs–Ca": 3.88, "Cs–Cd": 3.89}, "lowest_mixture_of_other_formulas": [{"formula": "CsCaF3", "space_group": "Pm-3m", "share_of_atoms": 0.5, "formation_energy_eV_per_atom": -3.74, "structure_is_from": "the Materials Project"}, {"formula": "Cs3CaCd2F9", "space_group": "P-3m1", "share_of_atoms": 0.5, "formation_energy_eV_per_atom": -3.067, "structure_is_from": "Alexandria"}], "energy_above_that_mixture_meV_per_atom": 0}, "notes_on_the_results": {"notes": ["Through its 6 F, Ca shares corners with 3 Ca (Ca–F–Ca 180°) and 3 Cd. Through its 6 F, Cd shares corners with 6 Ca. That count leaves out Cs.", "The relaxed crystal is itself among the listed phases, one from Alexandria.", "No moments survive from a start with parallel spins.", "The band gap is indirect, from A to Γ. The least direct gap lies at Γ."]}, "run_times": {"relaxation_and_ground_state": ["The learned potential PET-MAD, first guess at the structure, which DFT may not use (15 atoms): 11 s on 4 vCPUs (AMD EPYC).", "r²SCAN single point, 2 runs (15 atoms): 12 s (36 k-points, spin-polarised) and 23 s (144 k-points) on 4 vCPUs (Intel Xeon).", "r²SCAN relaxation (15 atoms, 36 k-points, 4 steps): 10 s on 4 vCPUs (Intel Xeon).", "r²SCAN single point with band energies (15 atoms, 36 k-points, bands at 64 k-points): 13 s on 16 vCPUs (Intel Xeon).", "r²SCAN single point with band energies (15 atoms, 36 k-points, bands at 37 k-points): 24 s on 4 vCPUs (Intel Xeon).", "Together these used 8.8 vCPU-minutes."]}}